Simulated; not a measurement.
{"formula": "Ho7Au2Te2", "space_group": "C2/m", "property": "Bader charges", "method": {"name": "r²SCAN, with Bader's analysis of the density", "program": "our DFT code", "known_error": "In our tests on ten compounds of lanthanides with 4f in the core, our DFT code's charge on the lanthanide was 0.03 to 0.08 e higher than VASP's, and no other element's differed by more."}, "notes": ["Sites are numbered by element in the order of the structure's list, and are given only where an element's atoms differ by 0.05 e or more.", "A Bader charge is not an oxidation state: in a salt it's usually smaller, and in an alloy it also counts how the atoms share the space.", "Our own script averages the atoms' charges, and gives any maximum of the density on a bond between two like atoms of a non-metal or metalloid to those atoms.", "Electrons between the atoms, as in an electride, count as an atom's unless the density has a maximum there.", "The values leave out spin–orbit coupling.", "The remaining notes are on the crystal's structure and ground state.", "Ho is calculated as trivalent, with its 4f electrons held in the core, so their moment and levels are left out. Its PAW file is pslibrary's, regenerated with an added f projector that was set by agreement with VASP.", "The ground state's values with spin–orbit coupling are our DFT code's without it, plus the changes that VASP finds in r²SCAN, since our DFT code can't add it with our PAW files that hold 4f electrons in the core.", "r²SCAN can give a metal moments that are too large, or that the real one lacks, and can choose the wrong order."], "caution": "The crystal's structure or ground state is in some doubt; see the notes after the results.", "structure": {"cell": {"a": 18.055, "b": 4.002, "c": 17.096, "beta": 104.32}, "sites": [["Ho", "2a", 0, 0, 0], ["Ho", "2d", 0, 0.5, 0.5], ["Ho", "4i", 0.0004, 0, 0.3328], ["Ho", "4i", 0.1745, 0, 0.5288], ["Ho", "4i", 0.1899, 0, 0.3203], ["Ho", "4i", 0.2211, 0, 0.8068], ["Ho", "4i", 0.3378, 0, 0.0175], ["Ho", "4i", 0.4266, 0, 0.8293], ["Au", "4i", 0.1693, 0, 0.1126], ["Au", "4i", 0.3838, 0, 0.602], ["Te", "4i", 0.0665, 0, 0.8511], ["Te", "4i", 0.3653, 0, 0.3386]], "relaxed_in": "r²SCAN", "starting_structure": "a measured one from the Crystallography Open Database"}, "values": {"mean_charges_e": {"Ho": 1.22, "Au": -2.67, "Te": -1.61}, "charges_of_unlike_sites_e": {"Ho1": 0.87, "Ho2": 0.91, "Ho3": 1.33, "Ho4": 1.31, "Ho5": 1.08, "Ho6": 1.31, "Ho7": 1.33, "Ho8": 1.29, "Au1": -2.69, "Au2": -2.64}, "mean_basin_volumes_Å3": {"Ho": 21.1, "Au": 37.2, "Te": 38.5}}, "ground_state": {"method": "r²SCAN", "program": "our DFT code", "energy_above_hull_meV_per_atom": 0, "magnetic_order_without_4f_moments": "ferromagnetic", "kind_of_order_is_decided_in_this_method": false}, "notes_on_the_results": {"notes": ["The remaining notes are on the crystal's structure and ground state.", "The magnetic order is undecided, since the lowest states are too close to rank with confidence."]}, "run_times": {"this_property": ["Our DFT code, r²SCAN single point with Bader charges (22 atoms, 192 k-points, spin-polarised): 2.9 min on 16 vCPUs (AMD EPYC)."]}}